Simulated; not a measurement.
{"series": "the Ge vacancy in a stack of SiO₂ on strained Si₀.₇₅Ge₀.₂₅(001), by its depth at interface 1, strained Si₀.₇₅Ge₀.₂₅(001) under SiO₂", "what_changes": "its depth, and with it the local bonds and strain, and the potential of any built-in field, which in a glass is an accident of this small cell", "about": "These values are gathered from the members' own records, and the series may have further members that aren't given here. A pair of members is compared in the methods that have both. The methods disagree on it if two put it in opposite orders, each by more than any stated margin, and it's otherwise too close to tell if one is within that margin. Signs are counted likewise. A percentage is null where the mean size is within the margin. Agreement between methods doesn't show that they're right.", "quantities": [{"quantity": "the level +1/0, in eV over the valence edge of Si₀.₇₅Ge₀.₂₅", "methods_and_checks": ["Plane-wave PAW DFT, with waves that fade out about a cutoff of 510 eV and end at 561, the one k-point (¼, ¼, ¼) and 0.01 eV of Gaussian smearing. The meta-GGA r²SCAN and the screened hybrid HSE06 each relaxed all the atoms, at a fixed lattice. Each cell is a periodic stack of 200 to 350 atoms or so, and a charge's images are corrected for in a model of layered dielectrics. Each charge has the lowest form that a search found near that site with the charge kept at the defect. Where a level lies outside the stack's gap, one of its charges is only metastable, and may lie several eV over a form that gives its carrier to the bands. A layer's band edges are calculated apart, in the same functional on a k-mesh, and lined up by the potential at its inner atoms. They are the bulk material's, and lack a thin layer's confinement, though a monolayer's are those of the lone sheet. A crystal's have r²SCAN's shift from spin–orbit coupling, which nothing else has, and a glass's lie in the tails of its bands. Against 10 measured levels of dangling bonds at Si and SiC under SiO₂, HSE06 was 0.58 eV off on average (28% of the gap). That failed our check, as it did no better between like cases than predicting no change. On Si its +1/0 levels were on average 0.31 eV too low (28%), and its 0/−1 levels 0.13 eV too high (12%). On SiC those of a C adatom over a second-layer C, which may not be the measured centre, were 2.01 eV too high (62%). Against 46 measured levels of main-group defects in bulk crystals, placed in the middle of such stacks' channels, HSE06 gave a value for 43, and was 0.13 eV off on average (7% of the gap). That missed our marks, but beat predicting no change between like cases. Against 24 measured levels of transition metals placed likewise, HSE06 was 0.18 eV off on average (13% of the gap). That passed our check. Against 9 measured levels in insulators, which are less surely assigned, HSE06 gave a value for 7, and was 0.54 eV off on average (8% of the insulator's calculated gap), mostly too low. That missed our marks, but beat predicting no change between like cases. Against 36 measured valence offsets at insulators, HSE06 was 0.73 eV off on average (36% of their size), mostly too low. That missed our marks, but beat predicting no change between like cases. HSE06's isotropic hyperfine couplings were a median of 22% from 9 measured ones. That missed our marks, but beat predicting no change between like cases. On SiO₂ on strained Si₀.₇₅Ge₀.₂₅(001): The disorder of so small a cell leaves a built-in field of about 0.5 V/nm in the film, in HSE06, which shifts its levels with depth. The alloy's order has two planes of pure Si and two of half Ge in turn, which a trend with depth will follow. The three planes beside interface 2 have no Ge."], "members": [{"member": "7.7 Å into the Si₀.₇₅Ge₀.₂₅ from interface 1, strained Si₀.₇₅Ge₀.₂₅(001) under SiO₂ (at Ge63, which was bonded to three Si and one Ge)", "note": "A cell of twice the area moves HSE06's energy of charge −1 by +0.16 eV and −2 by +0.18 eV, so the values aren't converged to better than that.", "HSE06": -0.01, "HISS": 0.29, "TASK": -0.2, "r²SCAN": -0.15}, {"member": "6.3 Å into the Si₀.₇₅Ge₀.₂₅ from interface 1, strained Si₀.₇₅Ge₀.₂₅(001) under SiO₂ (at Ge71, which was bonded to three Si and one Ge)", "note": "In r²SCAN charge +2 lies 0.14 eV lower, by its relaxation alone, once the defect has moved to a site nearby, which isn't counted here. In r²SCAN charge +1 lies 0.15 eV lower, by its relaxation alone, once the defect has moved to a site nearby, which isn't counted here. In r²SCAN charge −2 lies 0.23 eV lower, by its relaxation alone, once the defect has moved to a site nearby, which isn't counted here. In charge 0 the atoms ended in different forms in HSE06 and r²SCAN, so part of their difference is one of structure. A cell of twice the area moves HSE06's energy of charge −2 by +0.17 eV, so the values aren't converged to better than that.", "HSE06": -0.06, "HISS": 0.22, "TASK": -0.24, "r²SCAN": -0.2}, {"member": "2.1 Å into the Si₀.₇₅Ge₀.₂₅ from interface 1, strained Si₀.₇₅Ge₀.₂₅(001) under SiO₂ (at Ge95, which was bonded to three Si and one Ge)", "note": "In HSE06's charge +1, 0 and −1 a neighbouring Si has moved into the vacant site and left its own, which makes another defect. So a level between such a charge and another joins two different defects. In HSE06 these atoms have left their sites in the clean stack, by up to 2.2 Å: in charge +2, Si98; in charge +1, Si98 and O208; in charge 0 and −1, O208. The energies and levels of such a charge include that rearrangement. In charge +1 the atoms ended in different forms in HSE06 and r²SCAN, so part of their difference is one of structure. In HSE06's charge +1, 0 and −1 the defect's rebonding has left Si99 short of a bond, about 4 Å away and 0.9 Å into the Si₀.₇₅Ge₀.₂₅ from interface 1, strained Si₀.₇₅Ge₀.₂₅(001) under SiO₂. In charge −1 an unpaired electron is centred there. A carrier on such an atom counts as staying at the defect, but the place given and the model of the images don't follow it there. A cell of twice the area moves HSE06's energy of charge +2 by +0.21 eV, so the values aren't converged to better than that.", "HSE06": -0.2, "HISS": 0.01, "TASK": -0.42, "r²SCAN": -0.37}], "agreement": {"margin": 0.05, "HISS against HSE06": {"on_each_member's_sign": {"agree": 0, "disagree": 1, "too_close_to_tell": 2}, "on_each_pair's_order": {"agree": 2, "disagree": 0, "too_close_to_tell": 1}, "mean_difference": 0.263, "mean_absolute_difference_as_percent_of_the_mean_size": 292.6, "mean_absolute_difference_in_changes_between_members_as_percent_of_their_mean_size": 47.4}, "TASK against HSE06": {"on_each_member's_sign": {"agree": 2, "disagree": 0, "too_close_to_tell": 1}, "on_each_pair's_order": {"agree": 2, "disagree": 0, "too_close_to_tell": 1}, "mean_difference": -0.197, "mean_absolute_difference_as_percent_of_the_mean_size": 218.5, "mean_absolute_difference_in_changes_between_members_as_percent_of_their_mean_size": 21.1}, "r²SCAN against HSE06": {"on_each_member's_sign": {"agree": 2, "disagree": 0, "too_close_to_tell": 1}, "on_each_pair's_order": {"agree": 2, "disagree": 0, "too_close_to_tell": 1}, "mean_difference": -0.15, "mean_absolute_difference_as_percent_of_the_mean_size": 166.7, "mean_absolute_difference_in_changes_between_members_as_percent_of_their_mean_size": 15.8}}}, {"quantity": "the level 0/−1, in eV over the valence edge of Si₀.₇₅Ge₀.₂₅", "methods_and_checks": ["Plane-wave PAW DFT, with waves that fade out about a cutoff of 510 eV and end at 561, the one k-point (¼, ¼, ¼) and 0.01 eV of Gaussian smearing. The meta-GGA r²SCAN and the screened hybrid HSE06 each relaxed all the atoms, at a fixed lattice. Each cell is a periodic stack of 200 to 350 atoms or so, and a charge's images are corrected for in a model of layered dielectrics. Each charge has the lowest form that a search found near that site with the charge kept at the defect. Where a level lies outside the stack's gap, one of its charges is only metastable, and may lie several eV over a form that gives its carrier to the bands. A layer's band edges are calculated apart, in the same functional on a k-mesh, and lined up by the potential at its inner atoms. They are the bulk material's, and lack a thin layer's confinement, though a monolayer's are those of the lone sheet. A crystal's have r²SCAN's shift from spin–orbit coupling, which nothing else has, and a glass's lie in the tails of its bands. Against 10 measured levels of dangling bonds at Si and SiC under SiO₂, HSE06 was 0.58 eV off on average (28% of the gap). That failed our check, as it did no better between like cases than predicting no change. On Si its +1/0 levels were on average 0.31 eV too low (28%), and its 0/−1 levels 0.13 eV too high (12%). On SiC those of a C adatom over a second-layer C, which may not be the measured centre, were 2.01 eV too high (62%). Against 46 measured levels of main-group defects in bulk crystals, placed in the middle of such stacks' channels, HSE06 gave a value for 43, and was 0.13 eV off on average (7% of the gap). That missed our marks, but beat predicting no change between like cases. Against 24 measured levels of transition metals placed likewise, HSE06 was 0.18 eV off on average (13% of the gap). That passed our check. Against 9 measured levels in insulators, which are less surely assigned, HSE06 gave a value for 7, and was 0.54 eV off on average (8% of the insulator's calculated gap), mostly too low. That missed our marks, but beat predicting no change between like cases. Against 36 measured valence offsets at insulators, HSE06 was 0.73 eV off on average (36% of their size), mostly too low. That missed our marks, but beat predicting no change between like cases. HSE06's isotropic hyperfine couplings were a median of 22% from 9 measured ones. That missed our marks, but beat predicting no change between like cases. On SiO₂ on strained Si₀.₇₅Ge₀.₂₅(001): The disorder of so small a cell leaves a built-in field of about 0.5 V/nm in the film, in HSE06, which shifts its levels with depth. The alloy's order has two planes of pure Si and two of half Ge in turn, which a trend with depth will follow. The three planes beside interface 2 have no Ge."], "members": [{"member": "7.7 Å into the Si₀.₇₅Ge₀.₂₅ from interface 1, strained Si₀.₇₅Ge₀.₂₅(001) under SiO₂ (at Ge63, which was bonded to three Si and one Ge)", "note": "A cell of twice the area moves HSE06's energy of charge −1 by +0.16 eV and −2 by +0.18 eV, so the values aren't converged to better than that.", "HSE06": 0.34, "HISS": 0.49, "TASK": 0.19, "r²SCAN": 0.19}, {"member": "6.3 Å into the Si₀.₇₅Ge₀.₂₅ from interface 1, strained Si₀.₇₅Ge₀.₂₅(001) under SiO₂ (at Ge71, which was bonded to three Si and one Ge)", "note": "In r²SCAN charge +2 lies 0.14 eV lower, by its relaxation alone, once the defect has moved to a site nearby, which isn't counted here. In r²SCAN charge +1 lies 0.15 eV lower, by its relaxation alone, once the defect has moved to a site nearby, which isn't counted here. In r²SCAN charge −2 lies 0.23 eV lower, by its relaxation alone, once the defect has moved to a site nearby, which isn't counted here. In charge 0 the atoms ended in different forms in HSE06 and r²SCAN, so part of their difference is one of structure. A cell of twice the area moves HSE06's energy of charge −2 by +0.17 eV, so the values aren't converged to better than that.", "HSE06": 0.37, "HISS": 0.52, "TASK": 0.14, "r²SCAN": 0.18}, {"member": "2.1 Å into the Si₀.₇₅Ge₀.₂₅ from interface 1, strained Si₀.₇₅Ge₀.₂₅(001) under SiO₂ (at Ge95, which was bonded to three Si and one Ge)", "note": "In HSE06's charge +1, 0 and −1 a neighbouring Si has moved into the vacant site and left its own, which makes another defect. So a level between such a charge and another joins two different defects. In HSE06 these atoms have left their sites in the clean stack, by up to 2.2 Å: in charge +2, Si98; in charge +1, Si98 and O208; in charge 0 and −1, O208. The energies and levels of such a charge include that rearrangement. In charge +1 the atoms ended in different forms in HSE06 and r²SCAN, so part of their difference is one of structure. In HSE06's charge +1, 0 and −1 the defect's rebonding has left Si99 short of a bond, about 4 Å away and 0.9 Å into the Si₀.₇₅Ge₀.₂₅ from interface 1, strained Si₀.₇₅Ge₀.₂₅(001) under SiO₂. In charge −1 an unpaired electron is centred there. A carrier on such an atom counts as staying at the defect, but the place given and the model of the images don't follow it there. A cell of twice the area moves HSE06's energy of charge +2 by +0.21 eV, so the values aren't converged to better than that.", "HSE06": 0.45, "HISS": 0.59, "TASK": 0.15, "r²SCAN": 0.18}, {"member": "0.5 Å into the Si₀.₇₅Ge₀.₂₅ from interface 1, strained Si₀.₇₅Ge₀.₂₅(001) under SiO₂ (at Ge103, which was bonded to three Si and one Ge)", "note": "In HSE06 these two charges are never the lowest together. In HSE06 these atoms have left their sites in the clean stack, by up to 2.2 Å: in charge 0, O200; in charge −2, Ge95. The energies and levels of such a charge include that rearrangement. In HSE06's charge −2 the defect's rebonding has left Si85 short of a bond, about 4 Å away and 3.4 Å into the Si₀.₇₅Ge₀.₂₅ from interface 1, strained Si₀.₇₅Ge₀.₂₅(001) under SiO₂. A carrier on such an atom counts as staying at the defect, but the place given doesn't follow it there. ", "HISS": 1.92, "TASK": 1.61, "r²SCAN": 1.27}]}, {"quantity": "the level −1/−2, in eV over the valence edge of Si₀.₇₅Ge₀.₂₅", "methods_and_checks": ["Plane-wave PAW DFT, with waves that fade out about a cutoff of 510 eV and end at 561, the one k-point (¼, ¼, ¼) and 0.01 eV of Gaussian smearing. The meta-GGA r²SCAN and the screened hybrid HSE06 each relaxed all the atoms, at a fixed lattice. Each cell is a periodic stack of 200 to 350 atoms or so, and a charge's images are corrected for in a model of layered dielectrics. Each charge has the lowest form that a search found near that site with the charge kept at the defect. Where a level lies outside the stack's gap, one of its charges is only metastable, and may lie several eV over a form that gives its carrier to the bands. A layer's band edges are calculated apart, in the same functional on a k-mesh, and lined up by the potential at its inner atoms. They are the bulk material's, and lack a thin layer's confinement, though a monolayer's are those of the lone sheet. A crystal's have r²SCAN's shift from spin–orbit coupling, which nothing else has, and a glass's lie in the tails of its bands. Against 10 measured levels of dangling bonds at Si and SiC under SiO₂, HSE06 was 0.58 eV off on average (28% of the gap). That failed our check, as it did no better between like cases than predicting no change. On Si its +1/0 levels were on average 0.31 eV too low (28%), and its 0/−1 levels 0.13 eV too high (12%). On SiC those of a C adatom over a second-layer C, which may not be the measured centre, were 2.01 eV too high (62%). Against 46 measured levels of main-group defects in bulk crystals, placed in the middle of such stacks' channels, HSE06 gave a value for 43, and was 0.13 eV off on average (7% of the gap). That missed our marks, but beat predicting no change between like cases. Against 24 measured levels of transition metals placed likewise, HSE06 was 0.18 eV off on average (13% of the gap). That passed our check. Against 9 measured levels in insulators, which are less surely assigned, HSE06 gave a value for 7, and was 0.54 eV off on average (8% of the insulator's calculated gap), mostly too low. That missed our marks, but beat predicting no change between like cases. Against 36 measured valence offsets at insulators, HSE06 was 0.73 eV off on average (36% of their size), mostly too low. That missed our marks, but beat predicting no change between like cases. HSE06's isotropic hyperfine couplings were a median of 22% from 9 measured ones. That missed our marks, but beat predicting no change between like cases. On SiO₂ on strained Si₀.₇₅Ge₀.₂₅(001): The disorder of so small a cell leaves a built-in field of about 0.5 V/nm in the film, in HSE06, which shifts its levels with depth. The alloy's order has two planes of pure Si and two of half Ge in turn, which a trend with depth will follow. The three planes beside interface 2 have no Ge."], "members": [{"member": "7.7 Å into the Si₀.₇₅Ge₀.₂₅ from interface 1, strained Si₀.₇₅Ge₀.₂₅(001) under SiO₂ (at Ge63, which was bonded to three Si and one Ge)", "note": "A cell of twice the area moves HSE06's energy of charge −1 by +0.16 eV and −2 by +0.18 eV, so the values aren't converged to better than that.", "HSE06": 0.65, "HISS": 1.01, "TASK": 0.49, "r²SCAN": 0.45}, {"member": "6.3 Å into the Si₀.₇₅Ge₀.₂₅ from interface 1, strained Si₀.₇₅Ge₀.₂₅(001) under SiO₂ (at Ge71, which was bonded to three Si and one Ge)", "note": "In r²SCAN charge +2 lies 0.14 eV lower, by its relaxation alone, once the defect has moved to a site nearby, which isn't counted here. In r²SCAN charge +1 lies 0.15 eV lower, by its relaxation alone, once the defect has moved to a site nearby, which isn't counted here. In r²SCAN charge −2 lies 0.23 eV lower, by its relaxation alone, once the defect has moved to a site nearby, which isn't counted here. In charge 0 the atoms ended in different forms in HSE06 and r²SCAN, so part of their difference is one of structure. A cell of twice the area moves HSE06's energy of charge −2 by +0.17 eV, so the values aren't converged to better than that.", "HSE06": 0.75, "HISS": 1.14, "TASK": 0.6, "r²SCAN": 0.54}, {"member": "2.1 Å into the Si₀.₇₅Ge₀.₂₅ from interface 1, strained Si₀.₇₅Ge₀.₂₅(001) under SiO₂ (at Ge95, which was bonded to three Si and one Ge)", "note": "In HSE06's charge +1, 0 and −1 a neighbouring Si has moved into the vacant site and left its own, which makes another defect. So a level between such a charge and another joins two different defects. In HSE06 these atoms have left their sites in the clean stack, by up to 2.2 Å: in charge +2, Si98; in charge +1, Si98 and O208; in charge 0 and −1, O208. The energies and levels of such a charge include that rearrangement. In charge +1 the atoms ended in different forms in HSE06 and r²SCAN, so part of their difference is one of structure. In HSE06's charge +1, 0 and −1 the defect's rebonding has left Si99 short of a bond, about 4 Å away and 0.9 Å into the Si₀.₇₅Ge₀.₂₅ from interface 1, strained Si₀.₇₅Ge₀.₂₅(001) under SiO₂. In charge −1 an unpaired electron is centred there. A carrier on such an atom counts as staying at the defect, but the place given and the model of the images don't follow it there. A cell of twice the area moves HSE06's energy of charge +2 by +0.21 eV, so the values aren't converged to better than that.", "HSE06": 1.12, "HISS": 1.6, "TASK": 0.68, "r²SCAN": 0.85}, {"member": "0.5 Å into the Si₀.₇₅Ge₀.₂₅ from interface 1, strained Si₀.₇₅Ge₀.₂₅(001) under SiO₂ (at Ge103, which was bonded to three Si and one Ge)", "note": "In HSE06 these two charges are never the lowest together. In HSE06 these atoms have left their sites in the clean stack, by up to 2.2 Å: in charge 0, O200; in charge −2, Ge95. The energies and levels of such a charge include that rearrangement. In HSE06's charge −2 the defect's rebonding has left Si85 short of a bond, about 4 Å away and 3.4 Å into the Si₀.₇₅Ge₀.₂₅ from interface 1, strained Si₀.₇₅Ge₀.₂₅(001) under SiO₂. A carrier on such an atom counts as staying at the defect, but the place given doesn't follow it there. "}]}, {"quantity": "the formation energy of charge +1, in eV, with atoms exchanged with their elements and the Fermi level at the valence edge of Si₀.₇₅Ge₀.₂₅", "methods_and_checks": ["Plane-wave PAW DFT, with waves that fade out about a cutoff of 510 eV and end at 561, the one k-point (¼, ¼, ¼) and 0.01 eV of Gaussian smearing. The meta-GGA r²SCAN and the screened hybrid HSE06 each relaxed all the atoms, at a fixed lattice. Each cell is a periodic stack of 200 to 350 atoms or so, and a charge's images are corrected for in a model of layered dielectrics. Each charge has the lowest form that a search found near that site with the charge kept at the defect. Where a level lies outside the stack's gap, one of its charges is only metastable, and may lie several eV over a form that gives its carrier to the bands. A layer's band edges are calculated apart, in the same functional on a k-mesh, and lined up by the potential at its inner atoms. They are the bulk material's, and lack a thin layer's confinement, though a monolayer's are those of the lone sheet. A crystal's have r²SCAN's shift from spin–orbit coupling, which nothing else has, and a glass's lie in the tails of its bands. Against 10 measured levels of dangling bonds at Si and SiC under SiO₂, HSE06 was 0.58 eV off on average (28% of the gap). That failed our check, as it did no better between like cases than predicting no change. On Si its +1/0 levels were on average 0.31 eV too low (28%), and its 0/−1 levels 0.13 eV too high (12%). On SiC those of a C adatom over a second-layer C, which may not be the measured centre, were 2.01 eV too high (62%). Against 46 measured levels of main-group defects in bulk crystals, placed in the middle of such stacks' channels, HSE06 gave a value for 43, and was 0.13 eV off on average (7% of the gap). That missed our marks, but beat predicting no change between like cases. Against 24 measured levels of transition metals placed likewise, HSE06 was 0.18 eV off on average (13% of the gap). That passed our check. Against 9 measured levels in insulators, which are less surely assigned, HSE06 gave a value for 7, and was 0.54 eV off on average (8% of the insulator's calculated gap), mostly too low. That missed our marks, but beat predicting no change between like cases. Against 36 measured valence offsets at insulators, HSE06 was 0.73 eV off on average (36% of their size), mostly too low. That missed our marks, but beat predicting no change between like cases. HSE06's isotropic hyperfine couplings were a median of 22% from 9 measured ones. That missed our marks, but beat predicting no change between like cases. On SiO₂ on strained Si₀.₇₅Ge₀.₂₅(001): The disorder of so small a cell leaves a built-in field of about 0.5 V/nm in the film, in HSE06, which shifts its levels with depth. The alloy's order has two planes of pure Si and two of half Ge in turn, which a trend with depth will follow. The three planes beside interface 2 have no Ge."], "members": [{"member": "7.7 Å into the Si₀.₇₅Ge₀.₂₅ from interface 1, strained Si₀.₇₅Ge₀.₂₅(001) under SiO₂ (at Ge63, which was bonded to three Si and one Ge)", "note": "A cell of twice the area moves HSE06's energy of charge −1 by +0.16 eV and −2 by +0.18 eV, so the values aren't converged to better than that.", "HSE06": 3.86, "HISS": 4.19, "r²SCAN": 3.8}, {"member": "6.3 Å into the Si₀.₇₅Ge₀.₂₅ from interface 1, strained Si₀.₇₅Ge₀.₂₅(001) under SiO₂ (at Ge71, which was bonded to three Si and one Ge)", "note": "In r²SCAN charge +2 lies 0.14 eV lower, by its relaxation alone, once the defect has moved to a site nearby, which isn't counted here. In r²SCAN charge +1 lies 0.15 eV lower, by its relaxation alone, once the defect has moved to a site nearby, which isn't counted here. In r²SCAN charge −2 lies 0.23 eV lower, by its relaxation alone, once the defect has moved to a site nearby, which isn't counted here. In charge 0 the atoms ended in different forms in HSE06 and r²SCAN, so part of their difference is one of structure. A cell of twice the area moves HSE06's energy of charge −2 by +0.17 eV, so the values aren't converged to better than that.", "HSE06": 3.97, "HISS": 4.29, "r²SCAN": 3.93}, {"member": "2.1 Å into the Si₀.₇₅Ge₀.₂₅ from interface 1, strained Si₀.₇₅Ge₀.₂₅(001) under SiO₂ (at Ge95, which was bonded to three Si and one Ge)", "note": "In HSE06's charge +1, 0 and −1 a neighbouring Si has moved into the vacant site and left its own, which makes another defect. So a level between such a charge and another joins two different defects. In HSE06 these atoms have left their sites in the clean stack, by up to 2.2 Å: in charge +2, Si98; in charge +1, Si98 and O208; in charge 0 and −1, O208. The energies and levels of such a charge include that rearrangement. In charge +1 the atoms ended in different forms in HSE06 and r²SCAN, so part of their difference is one of structure. In HSE06's charge +1, 0 and −1 the defect's rebonding has left Si99 short of a bond, about 4 Å away and 0.9 Å into the Si₀.₇₅Ge₀.₂₅ from interface 1, strained Si₀.₇₅Ge₀.₂₅(001) under SiO₂. In charge −1 an unpaired electron is centred there. A carrier on such an atom counts as staying at the defect, but the place given and the model of the images don't follow it there. A cell of twice the area moves HSE06's energy of charge +2 by +0.21 eV, so the values aren't converged to better than that.", "HSE06": 2.14, "HISS": 2.2, "r²SCAN": 2.29}], "agreement": {"margin": 0.05, "all methods": {"on_each_member's_sign": {"agree": 3, "disagree": 0}, "on_each_pair's_order": {"agree": 3, "disagree": 0}}, "HISS against HSE06": {"on_each_member's_sign": {"agree": 3, "disagree": 0}, "on_each_pair's_order": {"agree": 3, "disagree": 0}, "mean_difference": 0.237, "mean_absolute_difference_as_percent_of_the_mean_size": 7.1, "mean_absolute_difference_in_changes_between_members_as_percent_of_their_mean_size": 14.8}, "r²SCAN against HSE06": {"on_each_member's_sign": {"agree": 3, "disagree": 0}, "on_each_pair's_order": {"agree": 3, "disagree": 0}, "mean_difference": 0.0167, "mean_absolute_difference_as_percent_of_the_mean_size": 2.5, "mean_absolute_difference_in_changes_between_members_as_percent_of_their_mean_size": 11.5}}}, {"quantity": "the formation energy of charge 0, in eV, with atoms exchanged with their elements", "methods_and_checks": ["Plane-wave PAW DFT, with waves that fade out about a cutoff of 510 eV and end at 561, the one k-point (¼, ¼, ¼) and 0.01 eV of Gaussian smearing. The meta-GGA r²SCAN and the screened hybrid HSE06 each relaxed all the atoms, at a fixed lattice. Each cell is a periodic stack of 200 to 350 atoms or so, and a charge's images are corrected for in a model of layered dielectrics. Each charge has the lowest form that a search found near that site with the charge kept at the defect. Where a level lies outside the stack's gap, one of its charges is only metastable, and may lie several eV over a form that gives its carrier to the bands. A layer's band edges are calculated apart, in the same functional on a k-mesh, and lined up by the potential at its inner atoms. They are the bulk material's, and lack a thin layer's confinement, though a monolayer's are those of the lone sheet. A crystal's have r²SCAN's shift from spin–orbit coupling, which nothing else has, and a glass's lie in the tails of its bands. Against 10 measured levels of dangling bonds at Si and SiC under SiO₂, HSE06 was 0.58 eV off on average (28% of the gap). That failed our check, as it did no better between like cases than predicting no change. On Si its +1/0 levels were on average 0.31 eV too low (28%), and its 0/−1 levels 0.13 eV too high (12%). On SiC those of a C adatom over a second-layer C, which may not be the measured centre, were 2.01 eV too high (62%). Against 46 measured levels of main-group defects in bulk crystals, placed in the middle of such stacks' channels, HSE06 gave a value for 43, and was 0.13 eV off on average (7% of the gap). That missed our marks, but beat predicting no change between like cases. Against 24 measured levels of transition metals placed likewise, HSE06 was 0.18 eV off on average (13% of the gap). That passed our check. Against 9 measured levels in insulators, which are less surely assigned, HSE06 gave a value for 7, and was 0.54 eV off on average (8% of the insulator's calculated gap), mostly too low. That missed our marks, but beat predicting no change between like cases. Against 36 measured valence offsets at insulators, HSE06 was 0.73 eV off on average (36% of their size), mostly too low. That missed our marks, but beat predicting no change between like cases. HSE06's isotropic hyperfine couplings were a median of 22% from 9 measured ones. That missed our marks, but beat predicting no change between like cases. On SiO₂ on strained Si₀.₇₅Ge₀.₂₅(001): The disorder of so small a cell leaves a built-in field of about 0.5 V/nm in the film, in HSE06, which shifts its levels with depth. The alloy's order has two planes of pure Si and two of half Ge in turn, which a trend with depth will follow. The three planes beside interface 2 have no Ge."], "members": [{"member": "7.7 Å into the Si₀.₇₅Ge₀.₂₅ from interface 1, strained Si₀.₇₅Ge₀.₂₅(001) under SiO₂ (at Ge63, which was bonded to three Si and one Ge)", "note": "A cell of twice the area moves HSE06's energy of charge −1 by +0.16 eV and −2 by +0.18 eV, so the values aren't converged to better than that.", "HSE06": 3.85, "HISS": 4.47, "r²SCAN": 3.65}, {"member": "6.3 Å into the Si₀.₇₅Ge₀.₂₅ from interface 1, strained Si₀.₇₅Ge₀.₂₅(001) under SiO₂ (at Ge71, which was bonded to three Si and one Ge)", "note": "In r²SCAN charge +2 lies 0.14 eV lower, by its relaxation alone, once the defect has moved to a site nearby, which isn't counted here. In r²SCAN charge +1 lies 0.15 eV lower, by its relaxation alone, once the defect has moved to a site nearby, which isn't counted here. In r²SCAN charge −2 lies 0.23 eV lower, by its relaxation alone, once the defect has moved to a site nearby, which isn't counted here. In charge 0 the atoms ended in different forms in HSE06 and r²SCAN, so part of their difference is one of structure. A cell of twice the area moves HSE06's energy of charge −2 by +0.17 eV, so the values aren't converged to better than that.", "HSE06": 3.9, "HISS": 4.51, "r²SCAN": 3.72}, {"member": "2.1 Å into the Si₀.₇₅Ge₀.₂₅ from interface 1, strained Si₀.₇₅Ge₀.₂₅(001) under SiO₂ (at Ge95, which was bonded to three Si and one Ge)", "note": "In HSE06's charge +1, 0 and −1 a neighbouring Si has moved into the vacant site and left its own, which makes another defect. So a level between such a charge and another joins two different defects. In HSE06 these atoms have left their sites in the clean stack, by up to 2.2 Å: in charge +2, Si98; in charge +1, Si98 and O208; in charge 0 and −1, O208. The energies and levels of such a charge include that rearrangement. In charge +1 the atoms ended in different forms in HSE06 and r²SCAN, so part of their difference is one of structure. In HSE06's charge +1, 0 and −1 the defect's rebonding has left Si99 short of a bond, about 4 Å away and 0.9 Å into the Si₀.₇₅Ge₀.₂₅ from interface 1, strained Si₀.₇₅Ge₀.₂₅(001) under SiO₂. In charge −1 an unpaired electron is centred there. A carrier on such an atom counts as staying at the defect, but the place given and the model of the images don't follow it there. A cell of twice the area moves HSE06's energy of charge +2 by +0.21 eV, so the values aren't converged to better than that.", "HSE06": 1.94, "HISS": 2.22, "r²SCAN": 1.93}, {"member": "0.5 Å into the Si₀.₇₅Ge₀.₂₅ from interface 1, strained Si₀.₇₅Ge₀.₂₅(001) under SiO₂ (at Ge103, which was bonded to three Si and one Ge)", "note": "In HSE06 these atoms have left their sites in the clean stack, by up to 2.2 Å: in charge 0, O200; in charge −2, Ge95. The energies and levels of such a charge include that rearrangement. In HSE06's charge −2 the defect's rebonding has left Si85 short of a bond, about 4 Å away and 3.4 Å into the Si₀.₇₅Ge₀.₂₅ from interface 1, strained Si₀.₇₅Ge₀.₂₅(001) under SiO₂. A carrier on such an atom counts as staying at the defect, but the place given doesn't follow it there. "}]}, {"quantity": "the formation energy of charge −1, in eV, with atoms exchanged with their elements and the Fermi level at the valence edge of Si₀.₇₅Ge₀.₂₅", "methods_and_checks": ["Plane-wave PAW DFT, with waves that fade out about a cutoff of 510 eV and end at 561, the one k-point (¼, ¼, ¼) and 0.01 eV of Gaussian smearing. The meta-GGA r²SCAN and the screened hybrid HSE06 each relaxed all the atoms, at a fixed lattice. Each cell is a periodic stack of 200 to 350 atoms or so, and a charge's images are corrected for in a model of layered dielectrics. Each charge has the lowest form that a search found near that site with the charge kept at the defect. Where a level lies outside the stack's gap, one of its charges is only metastable, and may lie several eV over a form that gives its carrier to the bands. A layer's band edges are calculated apart, in the same functional on a k-mesh, and lined up by the potential at its inner atoms. They are the bulk material's, and lack a thin layer's confinement, though a monolayer's are those of the lone sheet. A crystal's have r²SCAN's shift from spin–orbit coupling, which nothing else has, and a glass's lie in the tails of its bands. Against 10 measured levels of dangling bonds at Si and SiC under SiO₂, HSE06 was 0.58 eV off on average (28% of the gap). That failed our check, as it did no better between like cases than predicting no change. On Si its +1/0 levels were on average 0.31 eV too low (28%), and its 0/−1 levels 0.13 eV too high (12%). On SiC those of a C adatom over a second-layer C, which may not be the measured centre, were 2.01 eV too high (62%). Against 46 measured levels of main-group defects in bulk crystals, placed in the middle of such stacks' channels, HSE06 gave a value for 43, and was 0.13 eV off on average (7% of the gap). That missed our marks, but beat predicting no change between like cases. Against 24 measured levels of transition metals placed likewise, HSE06 was 0.18 eV off on average (13% of the gap). That passed our check. Against 9 measured levels in insulators, which are less surely assigned, HSE06 gave a value for 7, and was 0.54 eV off on average (8% of the insulator's calculated gap), mostly too low. That missed our marks, but beat predicting no change between like cases. Against 36 measured valence offsets at insulators, HSE06 was 0.73 eV off on average (36% of their size), mostly too low. That missed our marks, but beat predicting no change between like cases. HSE06's isotropic hyperfine couplings were a median of 22% from 9 measured ones. That missed our marks, but beat predicting no change between like cases. On SiO₂ on strained Si₀.₇₅Ge₀.₂₅(001): The disorder of so small a cell leaves a built-in field of about 0.5 V/nm in the film, in HSE06, which shifts its levels with depth. The alloy's order has two planes of pure Si and two of half Ge in turn, which a trend with depth will follow. The three planes beside interface 2 have no Ge."], "members": [{"member": "7.7 Å into the Si₀.₇₅Ge₀.₂₅ from interface 1, strained Si₀.₇₅Ge₀.₂₅(001) under SiO₂ (at Ge63, which was bonded to three Si and one Ge)", "note": "A cell of twice the area moves HSE06's energy of charge −1 by +0.16 eV and −2 by +0.18 eV, so the values aren't converged to better than that.", "HSE06": 4.19, "HISS": 4.96, "r²SCAN": 3.84}, {"member": "6.3 Å into the Si₀.₇₅Ge₀.₂₅ from interface 1, strained Si₀.₇₅Ge₀.₂₅(001) under SiO₂ (at Ge71, which was bonded to three Si and one Ge)", "note": "In r²SCAN charge +2 lies 0.14 eV lower, by its relaxation alone, once the defect has moved to a site nearby, which isn't counted here. In r²SCAN charge +1 lies 0.15 eV lower, by its relaxation alone, once the defect has moved to a site nearby, which isn't counted here. In r²SCAN charge −2 lies 0.23 eV lower, by its relaxation alone, once the defect has moved to a site nearby, which isn't counted here. In charge 0 the atoms ended in different forms in HSE06 and r²SCAN, so part of their difference is one of structure. A cell of twice the area moves HSE06's energy of charge −2 by +0.17 eV, so the values aren't converged to better than that.", "HSE06": 4.27, "HISS": 5.03, "r²SCAN": 3.91}, {"member": "2.1 Å into the Si₀.₇₅Ge₀.₂₅ from interface 1, strained Si₀.₇₅Ge₀.₂₅(001) under SiO₂ (at Ge95, which was bonded to three Si and one Ge)", "note": "In HSE06's charge +1, 0 and −1 a neighbouring Si has moved into the vacant site and left its own, which makes another defect. So a level between such a charge and another joins two different defects. In HSE06 these atoms have left their sites in the clean stack, by up to 2.2 Å: in charge +2, Si98; in charge +1, Si98 and O208; in charge 0 and −1, O208. The energies and levels of such a charge include that rearrangement. In charge +1 the atoms ended in different forms in HSE06 and r²SCAN, so part of their difference is one of structure. In HSE06's charge +1, 0 and −1 the defect's rebonding has left Si99 short of a bond, about 4 Å away and 0.9 Å into the Si₀.₇₅Ge₀.₂₅ from interface 1, strained Si₀.₇₅Ge₀.₂₅(001) under SiO₂. In charge −1 an unpaired electron is centred there. A carrier on such an atom counts as staying at the defect, but the place given and the model of the images don't follow it there. A cell of twice the area moves HSE06's energy of charge +2 by +0.21 eV, so the values aren't converged to better than that.", "HSE06": 2.4, "HISS": 2.81, "r²SCAN": 2.11}, {"member": "0.5 Å into the Si₀.₇₅Ge₀.₂₅ from interface 1, strained Si₀.₇₅Ge₀.₂₅(001) under SiO₂ (at Ge103, which was bonded to three Si and one Ge)", "note": "In HSE06 these atoms have left their sites in the clean stack, by up to 2.2 Å: in charge 0, O200; in charge −2, Ge95. The energies and levels of such a charge include that rearrangement. In HSE06's charge −2 the defect's rebonding has left Si85 short of a bond, about 4 Å away and 3.4 Å into the Si₀.₇₅Ge₀.₂₅ from interface 1, strained Si₀.₇₅Ge₀.₂₅(001) under SiO₂. A carrier on such an atom counts as staying at the defect, but the place given doesn't follow it there. ", "HSE06": 2.11, "HISS": 2.58, "r²SCAN": 1.82}], "agreement": {"margin": 0.05, "all methods": {"on_each_member's_sign": {"agree": 4, "disagree": 0}, "on_each_pair's_order": {"agree": 6, "disagree": 0}}, "HISS against HSE06": {"on_each_member's_sign": {"agree": 4, "disagree": 0}, "on_each_pair's_order": {"agree": 6, "disagree": 0}, "mean_difference": 0.603, "mean_absolute_difference_as_percent_of_the_mean_size": 18.6, "mean_absolute_difference_in_changes_between_members_as_percent_of_their_mean_size": 16.6}, "r²SCAN against HSE06": {"on_each_member's_sign": {"agree": 4, "disagree": 0}, "on_each_pair's_order": {"agree": 6, "disagree": 0}, "mean_difference": -0.322, "mean_absolute_difference_as_percent_of_the_mean_size": 9.9, "mean_absolute_difference_in_changes_between_members_as_percent_of_their_mean_size": 3.3}}}, {"quantity": "the formation energy of charge −2, in eV, with atoms exchanged with their elements and the Fermi level at the valence edge of Si₀.₇₅Ge₀.₂₅", "methods_and_checks": ["Plane-wave PAW DFT, with waves that fade out about a cutoff of 510 eV and end at 561, the one k-point (¼, ¼, ¼) and 0.01 eV of Gaussian smearing. The meta-GGA r²SCAN and the screened hybrid HSE06 each relaxed all the atoms, at a fixed lattice. Each cell is a periodic stack of 200 to 350 atoms or so, and a charge's images are corrected for in a model of layered dielectrics. Each charge has the lowest form that a search found near that site with the charge kept at the defect. Where a level lies outside the stack's gap, one of its charges is only metastable, and may lie several eV over a form that gives its carrier to the bands. A layer's band edges are calculated apart, in the same functional on a k-mesh, and lined up by the potential at its inner atoms. They are the bulk material's, and lack a thin layer's confinement, though a monolayer's are those of the lone sheet. A crystal's have r²SCAN's shift from spin–orbit coupling, which nothing else has, and a glass's lie in the tails of its bands. Against 10 measured levels of dangling bonds at Si and SiC under SiO₂, HSE06 was 0.58 eV off on average (28% of the gap). That failed our check, as it did no better between like cases than predicting no change. On Si its +1/0 levels were on average 0.31 eV too low (28%), and its 0/−1 levels 0.13 eV too high (12%). On SiC those of a C adatom over a second-layer C, which may not be the measured centre, were 2.01 eV too high (62%). Against 46 measured levels of main-group defects in bulk crystals, placed in the middle of such stacks' channels, HSE06 gave a value for 43, and was 0.13 eV off on average (7% of the gap). That missed our marks, but beat predicting no change between like cases. Against 24 measured levels of transition metals placed likewise, HSE06 was 0.18 eV off on average (13% of the gap). That passed our check. Against 9 measured levels in insulators, which are less surely assigned, HSE06 gave a value for 7, and was 0.54 eV off on average (8% of the insulator's calculated gap), mostly too low. That missed our marks, but beat predicting no change between like cases. Against 36 measured valence offsets at insulators, HSE06 was 0.73 eV off on average (36% of their size), mostly too low. That missed our marks, but beat predicting no change between like cases. HSE06's isotropic hyperfine couplings were a median of 22% from 9 measured ones. That missed our marks, but beat predicting no change between like cases. On SiO₂ on strained Si₀.₇₅Ge₀.₂₅(001): The disorder of so small a cell leaves a built-in field of about 0.5 V/nm in the film, in HSE06, which shifts its levels with depth. The alloy's order has two planes of pure Si and two of half Ge in turn, which a trend with depth will follow. The three planes beside interface 2 have no Ge."], "members": [{"member": "7.7 Å into the Si₀.₇₅Ge₀.₂₅ from interface 1, strained Si₀.₇₅Ge₀.₂₅(001) under SiO₂ (at Ge63, which was bonded to three Si and one Ge)", "note": "A cell of twice the area moves HSE06's energy of charge −1 by +0.16 eV and −2 by +0.18 eV, so the values aren't converged to better than that.", "HSE06": 4.84, "HISS": 5.97, "r²SCAN": 4.29}, {"member": "6.3 Å into the Si₀.₇₅Ge₀.₂₅ from interface 1, strained Si₀.₇₅Ge₀.₂₅(001) under SiO₂ (at Ge71, which was bonded to three Si and one Ge)", "note": "In r²SCAN charge +2 lies 0.14 eV lower, by its relaxation alone, once the defect has moved to a site nearby, which isn't counted here. In r²SCAN charge +1 lies 0.15 eV lower, by its relaxation alone, once the defect has moved to a site nearby, which isn't counted here. In r²SCAN charge −2 lies 0.23 eV lower, by its relaxation alone, once the defect has moved to a site nearby, which isn't counted here. In charge 0 the atoms ended in different forms in HSE06 and r²SCAN, so part of their difference is one of structure. A cell of twice the area moves HSE06's energy of charge −2 by +0.17 eV, so the values aren't converged to better than that.", "HSE06": 5.02, "HISS": 6.17, "r²SCAN": 4.45}, {"member": "2.1 Å into the Si₀.₇₅Ge₀.₂₅ from interface 1, strained Si₀.₇₅Ge₀.₂₅(001) under SiO₂ (at Ge95, which was bonded to three Si and one Ge)", "note": "In HSE06's charge +1, 0 and −1 a neighbouring Si has moved into the vacant site and left its own, which makes another defect. So a level between such a charge and another joins two different defects. In HSE06 these atoms have left their sites in the clean stack, by up to 2.2 Å: in charge +2, Si98; in charge +1, Si98 and O208; in charge 0 and −1, O208. The energies and levels of such a charge include that rearrangement. In charge +1 the atoms ended in different forms in HSE06 and r²SCAN, so part of their difference is one of structure. In HSE06's charge +1, 0 and −1 the defect's rebonding has left Si99 short of a bond, about 4 Å away and 0.9 Å into the Si₀.₇₅Ge₀.₂₅ from interface 1, strained Si₀.₇₅Ge₀.₂₅(001) under SiO₂. In charge −1 an unpaired electron is centred there. A carrier on such an atom counts as staying at the defect, but the place given and the model of the images don't follow it there. A cell of twice the area moves HSE06's energy of charge +2 by +0.21 eV, so the values aren't converged to better than that.", "HSE06": 3.52, "HISS": 4.41, "r²SCAN": 2.97}, {"member": "0.5 Å into the Si₀.₇₅Ge₀.₂₅ from interface 1, strained Si₀.₇₅Ge₀.₂₅(001) under SiO₂ (at Ge103, which was bonded to three Si and one Ge)", "note": "In HSE06 these atoms have left their sites in the clean stack, by up to 2.2 Å: in charge 0, O200; in charge −2, Ge95. The energies and levels of such a charge include that rearrangement. In HSE06's charge −2 the defect's rebonding has left Si85 short of a bond, about 4 Å away and 3.4 Å into the Si₀.₇₅Ge₀.₂₅ from interface 1, strained Si₀.₇₅Ge₀.₂₅(001) under SiO₂. A carrier on such an atom counts as staying at the defect, but the place given doesn't follow it there. ", "HSE06": 3.74, "HISS": 4.6, "r²SCAN": 3.28}], "agreement": {"margin": 0.05, "all methods": {"on_each_member's_sign": {"agree": 4, "disagree": 0}, "on_each_pair's_order": {"agree": 6, "disagree": 0}}, "HISS against HSE06": {"on_each_member's_sign": {"agree": 4, "disagree": 0}, "on_each_pair's_order": {"agree": 6, "disagree": 0}, "mean_difference": 1.01, "mean_absolute_difference_as_percent_of_the_mean_size": 23.5, "mean_absolute_difference_in_changes_between_members_as_percent_of_their_mean_size": 19.8}, "r²SCAN against HSE06": {"on_each_member's_sign": {"agree": 4, "disagree": 0}, "on_each_pair's_order": {"agree": 6, "disagree": 0}, "mean_difference": -0.532, "mean_absolute_difference_as_percent_of_the_mean_size": 12.4, "mean_absolute_difference_in_changes_between_members_as_percent_of_their_mean_size": 5.9}}}]}